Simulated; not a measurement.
{"material": "amorphous As₁₆Sn₁₃Se₇₁", "nominal_atomic_percent": {"As": 16.0, "Se": 71.0, "Sn": 13.0}, "how_its_cells_were_made": "A learned potential (a NEP) cooled 6 melts of about 100 atoms (starting temperature 1200 K) at 0.7 K/ps, under 0.3 GPa, and another, PET-MAD, annealed them. VASP, in r²SCAN+rVV10 without spin, then relaxed each glass's atoms and volume at 0 K. The melts were cooled under a load, which was chosen to bring six trial glasses near their measured densities. So fast a quench leaves more disorder than a real glass has, and the composition may really crystallise or unmix.", "cell": "Number 6 of 6. One cell's values scatter about the glass's.", "atoms_in_the_cell": {"As": 16, "Se": 71, "Sn": 13}, "structure": {"method": "A learned potential's quench, last relaxed in r²SCAN+rVV10 by our DFT code.", "cubic_cell_side_angstrom": 14.356, "positions_angstrom": {"As": [[12.22, 0.63, 3.37], [4.05, 12.88, 2.39], [11.75, 12.32, 0.18], [4.38, 5.27, 13.76], [1.46, 3.28, 3.85], [6.37, 5.36, 2.81], [2.83, 11.51, 13.79], [11.02, 9.56, 1.11], [9.39, 0.99, 7.22], [8.89, 10.9, 12.61], [6.74, 11.54, 5.56], [6.98, 3.4, 8.31], [3.03, 0.34, 5.46], [13.34, 7.06, 12.87], [14.11, 8.12, 2.02], [3.58, 0.17, 12.26]], "Se": [[3.1, 12.47, 4.6], [12.01, 14.03, 5.55], [14.04, 12.97, 0.46], [6.95, 10.8, 7.87], [3.46, 9.35, 12.97], [3.22, 10.74, 1.7], [11.6, 3.88, 1.29], [6.64, 0.46, 3.87], [14.0, 2.23, 12.67], [8.2, 6.19, 12.31], [10.26, 1.98, 11.59], [6.39, 1.23, 0.6], [11.75, 7.67, 2.38], [6.25, 4.01, 10.54], [0.1, 5.67, 11.24], [13.9, 9.33, 12.14], [3.5, 9.82, 10.66], [7.95, 11.23, 0.48], [11.65, 11.47, 2.45], [3.87, 3.16, 3.6], [5.11, 0.1, 10.41], [13.79, 0.94, 8.95], [9.09, 11.58, 5.08], [1.87, 4.01, 6.14], [2.18, 3.15, 9.93], [10.73, 2.9, 7.85], [3.66, 6.74, 1.19], [7.58, 2.55, 4.42], [6.67, 7.9, 12.61], [9.76, 6.62, 14.11], [8.07, 12.97, 11.78], [8.77, 5.69, 5.41], [10.25, 13.35, 8.26], [9.25, 9.25, 5.11], [2.47, 7.57, 4.44], [0.31, 7.86, 8.1], [7.75, 3.12, 0.36], [0.29, 6.74, 3.91], [5.01, 2.77, 7.06], [11.91, 2.88, 4.09], [11.17, 5.9, 5.61], [7.33, 7.17, 8.6], [12.44, 9.94, 5.33], [2.42, 0.06, 1.43], [0.2, 10.98, 5.06], [14.2, 11.46, 8.78], [11.02, 4.68, 13.52], [7.2, 9.78, 11.3], [12.49, 5.04, 10.08], [4.86, 12.75, 13.35], [12.23, 12.61, 11.52], [3.17, 6.37, 12.0], [3.53, 10.38, 7.54], [11.08, 7.05, 7.67], [6.49, 13.88, 6.1], [2.33, 13.94, 7.6], [3.62, 6.42, 7.92], [8.84, 5.79, 3.01], [14.04, 4.36, 6.76], [9.9, 0.16, 2.48], [5.69, 5.85, 5.1], [5.45, 8.19, 5.01], [5.87, 7.41, 1.68], [0.38, 6.42, 0.39], [0.8, 1.05, 4.65], [1.8, 13.28, 11.16], [10.56, 0.13, 0.23], [10.57, 9.92, 9.47], [8.65, 9.26, 1.56], [2.81, 3.47, 13.91], [7.72, 1.22, 8.96]], "Sn": [[1.01, 9.59, 10.05], [5.32, 8.44, 7.61], [3.65, 1.43, 8.78], [10.21, 13.96, 10.73], [12.89, 1.95, 6.68], [14.1, 14.08, 12.51], [12.57, 9.6, 7.87], [12.54, 2.51, 10.5], [4.02, 2.05, 1.3], [9.0, 8.88, 7.68], [3.96, 5.0, 9.98], [9.42, 2.95, 2.45], [1.66, 9.23, 6.23]]}}, "density": {"method": "The volume that VASP's r²SCAN+rVV10 gave after the learned potential's quench.", "known_error": "It was about 4% under the measured density in 32 chalcogenide glasses and films.", "g_per_cm3": 4.69}, "thermal_conductivity": {"method": "Calculated by the harmonic theory of Allen and Feldman, in r²SCAN+rVV10 without spin, by our plane-wave PAW DFT code. That relaxed the cell's atoms again at its volume, to 0.003 eV/Å, and found its force constants by perturbation theory, at 300 eV and Γ. They were interpolated to 4×4×4 wavevectors, with the long-ranged forces of the Born charges. A mode's diffusivity sums its couplings to the others by the heat flux, and we gave that sum's delta function a Gaussian's standard deviation of 0.35 meV, which is four spacings of the lower half of the modes. The modes have Bose–Einstein statistics, and the structure is frozen at every temperature. Anharmonicity, the long free paths of sound waves, any electrons' heat and a film's interfaces are left out.", "known_error": "It usually reads low, and it failed its check on changes. For about 35 chalcogenide glasses and films at room temperature, it gave a median of about 0.75 of the measured value, and 0.6 to 1.15 for eight in ten. Most bulk selenides read about 0.7, as did Ge₂Sb₂Te₅, the best-measured film, while one laboratory's films and two Te-rich glasses mostly read high. It followed the changes among bulk Ge–Ga–Se glasses, but among like tellurides it did worse than assuming none. Other temperatures are unchecked, and many such glasses soften or crystallise below 600 K.", "at_300_k_w_per_m_k": 0.163, "along_x_y_and_z_at_300_k_w_per_m_k": [0.175, 0.138, 0.175], "by_temperature_w_per_m_k": {"100 K": 0.148, "150 K": 0.156, "200 K": 0.16, "250 K": 0.162, "300 K": 0.163, "400 K": 0.164, "500 K": 0.164, "600 K": 0.165}}, "dielectric_response": {"method": "Perturbation theory in r²SCAN+rVV10 by our DFT code, on one shifted k-point, with the ions' part from the harmonic modes at Γ. One soft mode can dominate that part in a cell.", "known_error": "These weren't checked against measurements, and defect levels in a quenched cell's gap can inflate them. In 99 chalcogenide cells the electronic constant was a median 6% above that of a method in VASP, and the static one 9%.", "electronic_dielectric_constant": 8.58, "static_dielectric_constant": 13.3, "mean_born_charges_e": {"As": 1.76, "Se": -1.0, "Sn": 3.29}}, "run_times": ["r²SCAN+rVV10 relaxation, perturbation theory with a field and Allen–Feldman sums in our DFT code (100 atoms): 1,000 s on 16 vCPUs (AMD EPYC)."]}